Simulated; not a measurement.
{"material": "amorphous In₆₀Sn₃₅Ga₅ oxide", "family": "amorphous oxide semiconductors", "design": {"base": "In", "second": "Sn", "second_percent": 35, "third": "Ga", "third_percent": 5, "fourth": null, "fourth_percent": 0}, "nominal_atomic_percent": {"Ga": 1.87, "In": 22.43, "O": 62.62, "Sn": 13.08}, "method": "One cell of this glass, which learned potentials quenched from the melt and DFT then relaxed. One cell's values scatter about the glass's. Springs kept the hot anions from pairing. So fast a quench leaves more disorder than a real glass has, and the composition may really crystallise or unmix. VASP then calculated the cells in r²SCAN+rVV10 at one k-point, without spin. A learned potential proposes how the ions follow a strain or a field, and directions in which it slides are pinned. That can leave one cell's modulus a fifth too high. The moduli are Voigt's averages, an upper bound. Neighbours are counted within 1.32 times the cation's usual distance to its three nearest anions, and their means are over the cations. The mean bond length averages each kind of bond's median. The formation energy is from the elements' crystals and molecules, with no correction. The electrons' responses are plain r²SCAN's. The spectrum is of independent electrons on a finer mesh, with the empty bands raised by HSE06's shift. Tauc's line is fitted where α is 30,000 to 200,000 per cm, and no gap is given where it ends well below the cells' lowest transitions. The index is at 633 nm, from ε∞ in a finite field, with that spectrum's dispersion.", "check_against_measurements": {"summary": "Against measurements on dense films and bulk glasses of oxides and oxynitrides, this method's mean error, and its root-mean-square error in a change, were: density 1% low and 5% (45 cases); Young's modulus 18% low and 21% (29 cases); index 1% high and 3% (34 cases); dielectric constant κ 3% low and 37% (76 cases); Tauc gap 13% low and 23% (31 cases, and 1 with no value). Over amorphous materials of all sorts, they were 1% high and 2% for 50 bond lengths, and 1% high and 13% for 53 coordination numbers. No formation energy or thermal conductivity was compared.", "properties": {"density": {"bar": "met", "least_change_taken_as_resolved": "12%"}, "Young's modulus": {"bar": "missed, with an error in a change of 21% (23% among films), against a bar of 11% and 64% for predicting no change", "least_change_taken_as_resolved": "26%"}, "refractive index": {"bar": "missed, with an error in a change of 4.1% among films, against a bar of 3.5% and 19% for predicting no change", "least_change_taken_as_resolved": "7%"}, "dielectric constant κ": {"bar": "missed, with an error in a change of 37% (45% among films), against a bar of 15% and 90% for predicting no change", "least_change_taken_as_resolved": "57%"}, "mean bond length": {"bar": "missed, with an error in a change of 2.7% among films, against a bar of 2% and 22% for predicting no change", "least_change_taken_as_resolved": "4%"}, "mean coordination number": {"bar": "missed, with an error in a change of 13% (15% among films), against a bar of 10% and 69% for predicting no change", "least_change_taken_as_resolved": "17%"}}}, "atoms_in_the_cell": {"Ga": 2, "In": 22, "O": 62, "Sn": 13}, "density_g_per_cm3": 6.464, "youngs_modulus_gpa": 107.146, "mean_coordination": 5.541, "mean_bond_length_angstrom": 2.105, "formation_energy_ev_per_atom": -1.777, "bulk_modulus_gpa": 105.401, "shear_modulus_gpa": 40.263, "failures": [], "structure_from_the_learned_potential": {"cubic_cell_side_angstrom": 11.033, "positions_angstrom": {"Ga": [[3.441, 7.184, 10.916], [5.048, 4.452, 1.52]], "In": [[8.888, 10.063, 0.837], [6.185, 6.394, 7.248], [7.766, 0.791, 3.778], [1.092, 9.549, 9.922], [5.683, 9.153, 2.102], [0.581, 7.033, 1.531], [10.335, 3.095, 4.234], [2.687, 9.455, 3.715], [8.493, 6.566, 2.343], [8.585, 5.568, 9.738], [3.883, 8.665, 7.135], [6.834, 3.331, 8.048], [9.115, 1.468, 9.779], [5.689, 0.906, 0.626], [4.596, 1.595, 3.57], [9.388, 5.77, 6.431], [0.607, 8.991, 6.669], [1.882, 1.14, 1.28], [9.086, 8.874, 8.59], [6.735, 0.099, 6.996], [1.491, 2.235, 9.258], [5.045, 6.561, 4.182]], "O": [[6.382, 2.3, 4.478], [6.026, 3.015, 0.914], [5.227, 4.769, 8.329], [3.049, 2.586, 4.764], [9.942, 2.866, 0.441], [1.92, 8.142, 0.348], [2.789, 6.522, 9.27], [3.613, 0.017, 4.682], [6.131, 5.308, 2.806], [5.023, 10.831, 10.016], [4.907, 8.178, 0.246], [3.944, 3.431, 2.532], [10.274, 5.462, 2.316], [9.908, 8.357, 1.796], [2.137, 9.362, 8.076], [1.247, 10.434, 2.387], [9.953, 10.367, 10.15], [3.193, 5.654, 4.465], [0.819, 2.753, 2.736], [5.173, 7.767, 8.492], [10.144, 10.276, 7.322], [0.354, 6.842, 6.535], [10.659, 1.906, 8.536], [6.125, 0.167, 2.648], [11.007, 7.988, 8.973], [7.958, 3.396, 9.818], [8.296, 6.24, 4.507], [2.588, 8.174, 5.598], [5.751, 7.851, 5.704], [7.882, 7.601, 9.826], [7.226, 8.137, 3.08], [0.976, 10.406, 5.077], [7.329, 10.286, 5.236], [1.644, 2.961, 0.195], [8.898, 3.892, 5.568], [7.864, 1.163, 0.403], [7.345, 10.026, 8.659], [9.801, 8.705, 4.861], [1.835, 5.283, 1.95], [8.301, 7.642, 6.918], [10.145, 5.293, 8.349], [5.606, 1.821, 7.52], [0.505, 2.163, 5.898], [7.73, 5.17, 7.769], [4.758, 10.473, 7.246], [2.458, 1.187, 7.59], [3.84, 0.734, 1.745], [1.074, 7.925, 3.45], [0.734, 4.727, 4.657], [1.801, 0.375, 10.351], [3.764, 2.503, 9.669], [8.417, 3.221, 2.929], [1.811, 4.272, 8.612], [0.087, 5.739, 10.821], [8.225, 1.511, 7.671], [6.922, 9.69, 0.521], [5.892, 5.083, 5.545], [9.329, 10.929, 2.63], [9.417, 1.253, 4.881], [4.184, 8.178, 3.065], [7.957, 5.325, 0.697], [4.167, 5.384, 0.167]], "Sn": [[1.484, 6.571, 4.911], [2.134, 1.049, 5.624], [7.799, 8.315, 5.058], [10.691, 9.679, 3.409], [6.173, 8.895, 9.848], [10.009, 1.171, 6.771], [2.336, 4.031, 3.529], [0.802, 6.084, 8.947], [4.177, 0.86, 8.548], [3.645, 4.521, 9.406], [7.228, 4.186, 4.373], [8.026, 3.271, 0.899], [0.309, 4.133, 1.108]]}}, "structure_relaxed_by_dft": {"cubic_cell_side_angstrom": 11.014, "positions_angstrom": {"Ga": [[3.433, 7.175, 10.886], [5.042, 4.445, 1.517]], "In": [[8.878, 10.046, 0.832], [6.176, 6.395, 7.257], [7.756, 0.797, 3.762], [1.084, 9.541, 9.911], [5.674, 9.131, 2.101], [0.574, 7.032, 1.521], [10.316, 3.088, 4.215], [2.687, 9.447, 3.695], [8.469, 6.546, 2.338], [8.562, 5.555, 9.72], [3.873, 8.644, 7.128], [6.818, 3.327, 8.009], [9.076, 1.445, 9.74], [5.667, 0.909, 0.628], [4.587, 1.589, 3.571], [9.379, 5.742, 6.419], [0.61, 8.98, 6.666], [1.881, 1.153, 1.279], [9.068, 8.864, 8.574], [6.712, 0.103, 6.967], [1.479, 2.231, 9.241], [5.033, 6.546, 4.187]], "O": [[6.369, 2.292, 4.482], [6.024, 3.0, 0.93], [5.224, 4.771, 8.332], [3.04, 2.591, 4.77], [9.942, 2.855, 0.434], [1.915, 8.141, 0.341], [2.789, 6.515, 9.228], [3.605, 0.016, 4.682], [6.124, 5.299, 2.812], [5.006, 10.801, 10.008], [4.9, 8.162, 0.258], [3.936, 3.418, 2.53], [10.252, 5.45, 2.296], [9.883, 8.346, 1.795], [2.137, 9.359, 8.073], [1.241, 10.427, 2.376], [9.944, 10.346, 10.126], [3.186, 5.64, 4.487], [0.828, 2.742, 2.73], [5.159, 7.76, 8.495], [10.123, 10.266, 7.302], [0.374, 6.813, 6.545], [10.632, 1.902, 8.522], [6.115, 0.164, 2.645], [10.987, 7.979, 8.943], [7.936, 3.382, 9.793], [8.29, 6.209, 4.503], [2.579, 8.167, 5.587], [5.738, 7.84, 5.706], [7.857, 7.586, 9.805], [7.207, 8.111, 3.084], [0.963, 10.403, 5.068], [7.323, 10.263, 5.216], [1.67, 2.98, 0.185], [8.878, 3.857, 5.571], [7.85, 1.149, 0.4], [7.33, 10.024, 8.643], [9.791, 8.677, 4.851], [1.844, 5.289, 1.958], [8.296, 7.626, 6.912], [10.126, 5.26, 8.337], [5.577, 1.825, 7.505], [0.506, 2.179, 5.889], [7.722, 5.159, 7.75], [4.745, 10.45, 7.232], [2.454, 1.199, 7.58], [3.824, 0.71, 1.753], [1.069, 7.915, 3.439], [0.71, 4.731, 4.644], [1.793, 0.385, 10.338], [3.789, 2.494, 9.675], [8.399, 3.208, 2.923], [1.812, 4.255, 8.576], [0.118, 5.738, 10.787], [8.202, 1.517, 7.639], [6.918, 9.668, 0.527], [5.879, 5.07, 5.552], [9.317, 10.919, 2.62], [9.419, 1.234, 4.856], [4.172, 8.154, 3.063], [7.937, 5.308, 0.694], [4.162, 5.377, 0.162]], "Sn": [[1.476, 6.567, 4.897], [2.13, 1.053, 5.62], [7.788, 8.295, 5.057], [10.672, 9.674, 3.408], [6.161, 8.888, 9.839], [9.992, 1.179, 6.75], [2.334, 4.028, 3.53], [0.803, 6.076, 8.896], [4.165, 0.851, 8.54], [3.635, 4.504, 9.389], [7.212, 4.173, 4.377], [8.024, 3.252, 0.89], [0.322, 4.134, 1.095]]}}, "run_times": ["melt and quench on the learned potential PET-MAD-S 1.6 (with VASP's single points, to correct its pressure), 6 runs (99 atoms): 2,594 to 6,450 s each on 16 vCPUs (AMD EPYC, Intel Xeon).", "r²SCAN+rVV10 relaxation in VASP, 6 runs (99 atoms): 1,085 to 4,142 s each on 16 vCPUs (AMD EPYC, Intel Xeon).", "r²SCAN response to a field in VASP, 4 runs (99 atoms): 1,665 to 3,261 s each on 16 vCPUs (AMD EPYC, Intel Xeon).", "r²SCAN+rVV10 force constants in VASP, 4 runs (99 atoms): 1,055 to 2,283 s each on 16 vCPUs (AMD EPYC, Intel Xeon).", "r²SCAN+rVV10 elastic constants in VASP, 6 runs (99 atoms): 2,028 to 3,760 s each on 16 vCPUs (AMD EPYC, Intel Xeon).", "HSE06 levels in VASP, 4 runs (99 atoms): 184 to 393 s each on 16 vCPUs (AMD EPYC, Intel Xeon).", "r²SCAN optical spectrum in VASP, 4 runs (99 atoms): 1,328 to 2,064 s each on 16 vCPUs (AMD EPYC, Intel Xeon).", "r²SCAN response to a field in VASP (again, by damped steps, as the Born charges had missed their sum rule) (99 atoms): 6,458 s on 16 vCPUs (AMD EPYC)."]}